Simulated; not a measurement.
{"formula": "Nd2Te4O11", "space_group": "C2/c", "property": "band gap under pressure", "method": {"name": "r²SCAN, from cells of slightly less and more volume with the shape and atoms relaxed, at 0 K", "program": "our DFT code", "known_error": "In our tests of r²SCAN on nine mostly stiff crystals without moments, the gap's dE/d ln V was on average 1.0 eV from the measured one and its dE/dP 7 meV per GPa, though a soft crystal's error per GPa can be many times that; none of those tests used our PAW files with 4f in the core."}, "notes": ["With 4f held in the core, the band edges are those of the other electrons, and the real crystal may have a 4f level between them.", "The slopes leave out spin–orbit coupling, which can change them.", "The remaining notes are on the crystal's structure and ground state.", "Nd is calculated as trivalent, with its 4f electrons held in the core, so their moment and levels are left out. Its PAW file is pslibrary's, regenerated with an added f projector that was set by agreement with VASP.", "The gap in r²SCAN is usually too narrow, but the 4f levels that are left out, above all Pr's and Tb's, can really lie inside a wide gap, and make the real one narrower still.", "The ground state's values with spin–orbit coupling are our DFT code's without it, plus the changes that VASP finds in r²SCAN, since our DFT code can't add it with our PAW files that hold 4f electrons in the core."], "caution": "Some of these results are doubtful; see the notes after them.", "structure": {"cell": {"a": 12.683, "b": 5.252, "c": 16.409, "beta": 105.47}, "sites": [["Nd", "8f", 0.1178, 0.2455, 0.0373], ["Te", "8f", 0.1189, 0.225, 0.7006], ["Te", "8f", 0.1314, 0.2202, 0.3731], ["O", "4e", 0, 0.6519, 0.25], ["O", "8f", 0.0251, 0.0929, 0.5998], ["O", "8f", 0.0728, 0.3789, 0.4535], ["O", "8f", 0.1458, 0.4489, 0.1708], ["O", "8f", 0.2075, 0.0399, 0.943], ["O", "8f", 0.252, 0.4322, 0.3729]], "relaxed_in": "r²SCAN", "starting_structure": "a measured one from the Crystallography Open Database"}, "values": {"gap_slope_with_pressure_meV_per_GPa": -25.0, "gap_slope_with_log_volume_eV": 1.23, "least_direct_gap_slope_with_log_volume_eV": null, "hydrostatic_bulk_modulus_GPa": 49.4}, "ground_state": {"method": "r²SCAN", "program": "our DFT code", "energy_above_hull_meV_per_atom": 0, "band_gap_eV": 3.83, "band_gap_with_spin_orbit_eV": 3.81, "magnetic_order_without_4f_moments": "none"}, "notes_on_the_results": {"notes": ["With 2% less and more volume (steps of 0.02 in ln V), and the shape and atoms relaxed, the pressure changes by +1.08 and −0.90 GPa, which is a bulk modulus of 49.4 GPa. Each 1% of volume changes a by 0.19%, b by 0.24% and c by 0.44%, and the angles too.", "The r²SCAN gap changes by −28 meV when squeezed and by +21 meV when stretched, so dE/d ln V is 1.23 eV and dE/dP is −25.0 meV per GPa.", "The least direct gap changes by −39 meV when squeezed and by +27 meV when stretched. Those make no single slope. The squeezed side alone gives a dE/d ln V of 1.95 eV and the stretched side 1.34, and neither counts as a result."]}, "run_times": {"this_property": ["Our DFT code, r²SCAN relaxation in a fixed cell, 7 runs (34 atoms, 98 k-points): from 45 s (3 steps) to 91 s (7 steps) on 16 vCPUs, summing to 8.2 min.", "Our DFT code, r²SCAN single point with band energies, 3 runs (34 atoms, 25 k-points): from 14 s (bands at 29 k-points) to 18 s (bands at 35 k-points) on 16 vCPUs (AMD EPYC), summing to 48 s.", "Together these used 2.4 vCPU-hours."]}}